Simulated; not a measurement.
{"formula": "C2H4ONF", "space_group": "P-1", "property": "relaxed structure and formation energy", "method": {"name": "r²SCAN+rVV10", "program": "dft", "known_error": "On molecular and organic crystals with hydrogen in our tests, none with a Hubbard U, it put 14 formation energies 0.1 eV per atom below their measured enthalpies, and made volumes 5% too small, on average. Its competing phases and elements may have used any of our builds. Put on one zero, their energies agreed within 0.13 meV per atom in nine of ten, but about one magnetic run in fifty ended in another state."}, "notes": ["The hull is built from a list of measured and predicted phases of these elements, in the same method. Most of those were relaxed by a learned potential and then loosely by DFT, which in a few left the potential's cell as it was.", "The formation energy leaves out zero-point energy, which matters with so much hydrogen, and in our tests those of compounds rich in N–H bonds lay 0.06 to 0.19 eV per atom below their measured enthalpies.", "The cohesive energy is relative to free atoms, and not to free molecules.", "An organic compound can lie far above the hull and still keep, since its bonds change only over high barriers.", "A label such as C1 counts that element's sites, in the structure's order.", "The formation energy is relative to graphite, H₂ molecules, O₂ molecules, N₂ molecules and F₂ molecules.", "Our list of phases has no other structure of this formula, so none was compared.", "In a crystal of molecules, the gap in r²SCAN+rVV10 was typically 35 to 45% narrower than by G₀W₀ in our tests."], "structure": {"cell": {"a": 5.056, "b": 4.983, "c": 6.488, "alpha": 100.65, "beta": 102.59, "gamma": 98.35}, "sites": [["C", "2i", 0.1553, 0.3877, 0.1983], ["C", "2i", 0.2635, 0.6719, 0.3453], ["H", "2i", 0.1513, 0.8211, 0.279], ["H", "2i", 0.2324, 0.6685, 0.5063], ["H", "2i", 0.2568, 0.0701, 0.0077], ["H", "2i", 0.4665, 0.6518, 0.8556], ["O", "2i", 0.0941, 0.7148, 0.8345], ["N", "2i", 0.3302, 0.2613, 0.1109], ["F", "2i", 0.4556, 0.2419, 0.6363]], "relaxed_in": "r²SCAN+rVV10", "before_relaxation": {"source": "a measured one from the Crystallography Open Database", "space_group": "P-1", "cell": {"a": 5.103, "b": 5.343, "c": 6.901, "alpha": 104.76, "beta": 100.42, "gamma": 100.08}, "sites": [["C", "2i", 0.1563, 0.3874, 0.1947], ["C", "2i", 0.2658, 0.6666, 0.3421], ["H", "2i", 0.146, 0.792, 0.271], ["H", "2i", 0.208, 0.646, 0.479], ["H", "2i", 0.271, 0.083, 0], ["H", "2i", 0.479, 0.646, 0.875], ["O", "2i", 0.093, 0.7102, 0.8398], ["N", "2i", 0.3274, 0.2639, 0.1135], ["F", "2i", 0.4536, 0.2558, 0.6338]]}}, "values": {"formation_energy_eV_per_atom": -0.669, "energy_above_hull_meV_per_atom": 204, "cohesive_energy_eV_per_atom": 4.37, "band_gap_eV": 5.13, "gap_is_direct": false, "least_direct_gap_eV": 5.33, "density_g_per_cm3": 1.66, "volume_Å3_per_atom": 8.54, "magnetic_order": "none", "dimensions_of_bonding": 0, "is_polar": false, "nearest_neighbours_Å": {"H–N": 1.01, "C–H": 1.09, "C–O": 1.25, "C–F": 1.4}, "neighbours": {"C1": "1 O at 1.25 Å, 1 N at 1.32 Å (O–C–N 124°) and 1 C at 1.50 Å", "C2": "2 H at 1.09 Å (109° apart), 1 F at 1.40 Å and 1 C at 1.50 Å (F–C–C 111°)", "H1 and H2": "1 C at 1.09 Å", "H3 and H4": "1 N at 1.01 to 1.02 Å, facing 1 O at 1.87 to 1.93 Å (N–H···O 147 to 174°)", "O": "1 C at 1.25 Å", "N": "2 H at 1.01 and 1.02 Å (120° apart) and 1 C at 1.32 Å", "F": "1 C at 1.40 Å"}, "lowest_mixture_of_other_formulas": [{"formula": "NH4HF2", "space_group": "Pmna", "share_of_atoms": 0.444, "formation_energy_eV_per_atom": -1.183, "structure_is_from": "the Materials Project"}, {"formula": "NH4HCO3", "space_group": "Pccn", "share_of_atoms": 0.278, "formation_energy_eV_per_atom": -0.965, "structure_is_from": "the Materials Project"}, {"formula": "C", "share_of_atoms": 0.167}, {"formula": "C3H3O3N3", "space_group": "C2/c", "share_of_atoms": 0.111, "formation_energy_eV_per_atom": -0.711, "structure_is_from": "the Materials Project"}], "energy_above_that_mixture_meV_per_atom": 204}, "measured": ["Measured at an unlisted temperature: a = 5.103 Å, b = 5.343 Å, c = 6.901 Å, α = 104.76°, β = 100.42° and γ = 100.08° (Acta Crystallographica, 1962; COD 2310010). The relaxed volume is 11.6% smaller. In the measured cell, the relaxed fractional coordinates put every atom but H within 0.09 Å of its measured place, and every H within 0.20 Å. A measured place of H is often rough, above all where it was found with X-rays, which hardly see H and put it too near the atom that it is bonded to.", "Measured: volume 9.67 Å³/atom (diffraction)."], "notes_on_the_results": {"notes": ["DFT reaches this structure both by itself and after a learned potential has taken the relaxation's first steps. No distortion of lower symmetry was looked for, except any that an order of spins or orbitals brings, so the crystal may be unstable against one.", "Its volume ends 12% smaller and its cell's b ends 7% shorter than in the measured structure from which it began. The calculation leaves out thermal and zero-point expansion.", "The strongest bonds, judged by their lengths, form separate C₂H₄ONF groups, and the shortest contact between those is H–O at 1.87 Å. Between atoms other than H it is O–N at 2.84 Å.", "No moments survive from a start with parallel spins.", "The band gap is indirect, from the zone-boundary point k = (0.5, 0, 0) to the zone-boundary point k = (0, 0.5, 0). The least direct gap lies at a point near k = (0.04, 0.48, −0.05). Here k is in the reciprocal axes of the conventional cell."]}, "run_times": {"relaxation_and_ground_state": ["r²SCAN+rVV10 single point, 2 runs (18 atoms, spin-polarised): 7 s (60 k-points) and 8 s (64 k-points) on 16 vCPUs (AMD EPYC).", "r²SCAN+rVV10 relaxation, 5 runs (18 atoms): from 7 s (72 k-points, 2 steps) to 18 s (64 k-points, 15 steps) on 16 vCPUs (AMD EPYC), summing to 58 s.", "r²SCAN+rVV10 single point with band energies, 3 runs (18 atoms, 72 k-points): from 6 s (bands at 30 k-points) to 8 s (bands at 260 k-points) on 16 vCPUs (AMD EPYC), summing to 21 s.", "Together these used 25 vCPU-minutes."]}}